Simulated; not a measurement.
{"formula": "U2Ni2Sn", "space_group": "P4/mbm", "property": "Bader charges", "method": {"name": "r²SCAN, with Bader's analysis of the density", "program": "our DFT code", "known_error": "In our tests on over 100 crystals, our DFT code's and VASP's mean charges of an element differed by 0.01 e in the median, and by about 0.3 e at most, in perchlorates, where our DFT code's match a calculation with all the electrons."}, "notes": ["A Bader charge is not an oxidation state: in a salt it's usually smaller, and in an alloy it also counts how the atoms share the space.", "Our own script averages the atoms' charges, and gives any maximum of the density on a bond between two like atoms of a non-metal or metalloid to those atoms.", "Electrons between the atoms, as in an electride, count as an atom's unless the density has a maximum there.", "The values leave out spin–orbit coupling.", "The remaining notes are on the crystal's structure and ground state.", "A partly filled 5f shell has several states in r²SCAN, and a calculation can end in one that is up to 0.1 eV per atom above the lowest, with another gap and another ranking of the magnetic orders. In our tests, r²SCAN's volumes for metals with moments on uranium ran from 4% too small to 7% too large.", "DFT can miss strong correlation in the 5f bands of uranium, so the real states at the Fermi level may be quite different.", "r²SCAN can give a metal moments that are too large, or that the real one lacks, and can choose the wrong order."], "caution": "The crystal's structure or ground state is in some doubt; see the notes after the results.", "structure": {"cell": {"a": 7.374, "c": 3.619}, "sites": [["U", "4g", 0.1747, 0.6747, 0], ["Ni", "4h", 0.3762, 0.8762, 0.5], ["Sn", "2b", 0, 0, 0.5]], "relaxed_in": "r²SCAN", "starting_structure": "a calculated one from the Materials Project"}, "values": {"mean_charges_e": {"U": 1.24, "Ni": -0.94, "Sn": -0.6}, "mean_basin_volumes_Å3": {"U": 21.1, "Ni": 16.0, "Sn": 24.3}}, "ground_state": {"method": "r²SCAN", "program": "our DFT code", "energy_above_hull_meV_per_atom": 67, "magnetic_order": "antiferromagnetic"}, "notes_on_the_results": {"notes": ["The remaining notes are on the crystal's structure and ground state.", "The ground state's moments on uranium are the spins alone, without the orbital moments that spin–orbit coupling brings. The real moments on uranium, and their order, may be quite different, and in many such metals they vanish.", "The pattern of the opposed spins is in doubt, since the order that was lowest in rougher runs seems to lack a change of structure by which the ground state gained.", "Spin–orbit coupling takes the ground state's density of states at the Fermi level from 0.80 to 0.96 per eV per atom. So large a change may come from a sharp peak, and is then unreliable."]}, "run_times": {"this_property": ["Our DFT code, r²SCAN single point with Bader charges (20 atoms, 256 k-points, spin-polarised): 2.6 min on 16 vCPUs (AMD EPYC)."]}}